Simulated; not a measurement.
{"formula": "Ca5Ir3O12", "space_group": "P-62m", "property": "a calculation that gave no result", "of": {"calculation": "the vibrations' shifts with pressure"}, "method": {"name": "the vibrations' shifts with pressure, for the crystal as relaxed in r²SCAN", "program": "dft"}, "notes": ["The remaining notes are on the crystal's structure and ground state.", "Without a U, r²SCAN can turn an insulating oxide or halide with moments into a metal.", "The magnetic orders were compared without spin–orbit coupling, which is strong on Ir, and can change which is lowest.", "r²SCAN can give a metal moments that are too large, or that the real one lacks, and can choose the wrong order."], "caution": "The crystal's structure or ground state is in some doubt; see the notes after the results.", "structure": {"cell": {"a": 9.393, "c": 3.205}, "sites": [["Ca", "2c", "1/3", "2/3", 0], ["Ca", "3f", 0.285, 0, 0], ["Ir", "3g", 0.6683, 0, 0.5], ["O", "3f", 0.5381, 0, 0], ["O", "3f", 0.8018, 0, 0], ["O", "6k", 0.2058, 0.4452, 0.5]], "relaxed_in": "r²SCAN", "starting_structure": "a calculated one from the Open Quantum Materials Database"}, "ground_state": {"method": "r²SCAN", "program": "dft", "energy_above_hull_meV_per_atom": 0, "magnetic_order": "ferrimagnetic", "kind_of_order_is_decided_in_this_method": false}, "notes_on_the_results": {"notes": ["It stopped with an error.", "The remaining notes are on the crystal's structure and ground state.", "The magnetic order is undecided, since the lowest states are too close to rank with confidence.", "Spin–orbit coupling takes the ground state's density of states at the Fermi level from 0.15 to 0.20 per eV per atom."]}, "run_times": {"this_calculation": ["r²SCAN relaxation in a fixed cell, 6 runs (20 atoms, 405 k-points, spin-polarised): from 66 s (2 steps) to 2.6 min (4 steps) on 16 vCPUs, summing to 11 min.", "The DFT code, check of an input that wasn't run, unfinished: 1 s on 16 vCPUs (AMD EPYC).", "Together these used 3.0 vCPU-hours."]}}